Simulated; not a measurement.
{"material": "amorphous Be₀.₈Ta₀.₂O₁.₃ on GaN", "family": "amorphous insulators on GaN and silicon carbide", "design": {"channel": "GaN", "host": "Be", "guest": "Ta", "share": 0.2, "nitrogen": 0}, "what": "one periodic stack of amorphous Be₀.₈Ta₀.₂O₁.₃ and GaN(0001), with two interfaces", "formula": "Be48Ga120Ta12H18N120O87", "method": "Quenched from the melt with the learned potential PET-MAD, and partly relaxed in r²SCAN with the channel's inner planes held. The barriers use this stack's line-up, HSE06 edges for the channel, and dielectric-dependent PBE0 edges for the vibrating glass. The channel is two mirrored halves, whose backs are capped with hydrogen and face each other across a gap.", "check_against_measurements": {"summary": "Barriers for holes were compared with 18 photoemission values from three groups, mostly of simple oxides on GaN. A change of insulator within one group's values was 0.63 eV off, against 1.03 eV for predicting no change, but among the metal oxides alone it was hardly better than predicting no change. Barriers for electrons failed the same check (1.6 eV off, no better than no change), and oxynitrides, the interface's own dipole and the other properties are unchecked.", "properties": {"barrier for holes": {"bar": "missed, with an error in a change of 0.63 eV, where 0.5 was allowed and predicting no change gives 1.03", "least_change_taken_as_resolved": "0.65 eV"}}, "failed": {"barrier for electrons": "an error in a change of 1.63 eV, against a bar of 0.50 and 1.60 for predicting no change"}}, "known_limit": "Against 12 measured cases on GaN and SiC, ten of this method's conduction edges were within about 0.8 eV, as often high as low. MgO's was about 3 eV too low, and that of an oxide of Al and Ti 1.5 eV too high. So a change in the barrier for electrons between insulators was no better than predicting none.", "caveats": ["By our own rule, a cell is partly crystallised if its cations' strongest Bragg peak is over half a perfect crystal's. Glassy ones have 0.15 to 0.4 of it, and some lie between.", "The hybrid's gaps of these glasses can miss those of real films by about 2 eV either way. Silica's is 9.9 eV against a measured 8.9 (Afanas'ev and Stesmans, 2000), and MgO's barriers on GaN are 2.3 eV for holes and 0.1 for electrons, against a measured 1.2 and 2.8 (Supardan and colleagues, 2019)."], "quench_ps": 13.8, "partly_crystallised": false, "strongest_bragg_peak_of_the_cations": 0.144, "barriers_ev": {"electrons": 2.512, "holes": 1.276}, "r2scan_gap_at_one_k_point_ev": 2.348, "largest_force_left_ev_angstrom": 0.182, "structure_from_learned_potential": {"lattice_angstrom": [[9.567, 5.524, 0.0], [-9.567, 5.524, 0.0], [0.0, 0.0, 45.166]], "sites_fractional": [["Ga", 0.9993, 0.5001, 0.6208], ["Ga", 0.1681, 0.8315, 0.6206], ["Ga", 0.0027, 0.9978, 0.6211], ["Ga", 0.1662, 0.3255, 0.6228], ["Ga", 0.3284, 0.6596, 0.6192], ["Ga", 0.332, 0.1591, 0.6214], ["Ga", 0.4972, 0.4954, 0.6203], ["Ga", 0.6571, 0.8235, 0.621], ["Ga", 0.4962, 0.9903, 0.618], ["Ga", 0.6649, 0.3298, 0.6195], ["Ga", 0.837, 0.6689, 0.62], ["Ga", 0.8233, 0.1609, 0.6239], ["N", 0.1642, 0.6636, 0.606], ["N", 0.3328, 0.9972, 0.6058], ["N", 0.1677, 0.1624, 0.6064], ["N", 0.3278, 0.492, 0.6064], ["N", 0.496, 0.8247, 0.6046], ["N", 0.4964, 0.3279, 0.6075], ["N", 0.6671, 0.6637, 0.6069], ["N", 0.8298, 0.9955, 0.6097], ["N", 0.6625, 0.1619, 0.6061], ["N", 0.8311, 0.4986, 0.6063], ["N", 0.0027, 0.8325, 0.6061], ["N", 0.9958, 0.327, 0.6099], ["Ga", 0.1664, 0.6665, 0.5633], ["Ga", 0.3329, 0.9999, 0.5631], ["Ga", 0.1672, 0.1664, 0.5637], ["Ga", 0.3321, 0.4985, 0.5636], ["Ga", 0.4995, 0.832, 0.5625], ["Ga", 0.4991, 0.3323, 0.5638], ["Ga", 0.6668, 0.6665, 0.5636], ["Ga", 0.833, 0.9998, 0.5648], ["Ga", 0.6667, 0.1663, 0.5633], ["Ga", 0.8334, 0.5003, 0.5634], ["Ga", 0.0007, 0.8334, 0.5634], ["Ga", 0.9996, 0.3321, 0.5649], ["N", 0.0, 0.5, 0.5495], ["N", 0.1667, 0.8333, 0.5495], ["N", 0.0, 0.0, 0.5495], ["N", 0.1667, 0.3333, 0.5495], ["N", 0.3333, 0.6667, 0.5495], ["N", 0.3333, 0.1667, 0.5495], ["N", 0.5, 0.5, 0.5495], ["N", 0.6667, 0.8333, 0.5495], ["N", 0.5, 0.0, 0.5495], ["N", 0.6667, 0.3333, 0.5495], ["N", 0.8333, 0.6667, 0.5495], ["N", 0.8333, 0.1667, 0.5495], ["Ga", 0.0, 0.5, 0.5062], ["Ga", 0.1667, 0.8333, 0.5062], ["Ga", 0.0, 0.0, 0.5062], ["Ga", 0.1667, 0.3333, 0.5062], ["Ga", 0.3333, 0.6667, 0.5062], ["Ga", 0.3333, 0.1667, 0.5062], ["Ga", 0.5, 0.5, 0.5062], ["Ga", 0.6667, 0.8333, 0.5062], ["Ga", 0.5, 0.0, 0.5062], ["Ga", 0.6667, 0.3333, 0.5062], ["Ga", 0.8333, 0.6667, 0.5062], ["Ga", 0.8333, 0.1667, 0.5062], ["N", 0.1667, 0.6667, 0.492], ["N", 0.3333, 1.0, 0.492], ["N", 0.1667, 0.1667, 0.492], ["N", 0.3333, 0.5, 0.492], ["N", 0.5, 0.8333, 0.492], ["N", 0.5, 0.3333, 0.492], ["N", 0.6667, 0.6667, 0.492], ["N", 0.8333, 1.0, 0.492], ["N", 0.6667, 0.1667, 0.492], ["N", 0.8333, 0.5, 0.492], ["N", 0.0, 0.8333, 0.492], ["N", 1.0, 0.3333, 0.492], ["Ga", 0.1667, 0.6667, 0.4487], ["Ga", 0.3333, 1.0, 0.4487], ["Ga", 0.1667, 0.1667, 0.4487], ["Ga", 0.3333, 0.5, 0.4487], ["Ga", 0.5, 0.8333, 0.4487], ["Ga", 0.5, 0.3333, 0.4487], ["Ga", 0.6667, 0.6667, 0.4487], ["Ga", 0.8333, 1.0, 0.4487], ["Ga", 0.6667, 0.1667, 0.4487], ["Ga", 0.8333, 0.5, 0.4487], ["Ga", 0.0, 0.8333, 0.4487], ["Ga", 1.0, 0.3333, 0.4487], ["N", 0.0, 0.5, 0.4345], ["N", 0.1667, 0.8333, 0.4345], ["N", 0.0, 0.0, 0.4345], ["N", 0.1667, 0.3333, 0.4345], ["N", 0.3333, 0.6667, 0.4345], ["N", 0.3333, 0.1667, 0.4345], ["N", 0.5, 0.5, 0.4345], ["N", 0.6667, 0.8333, 0.4345], ["N", 0.5, 0.0, 0.4345], ["N", 0.6667, 0.3333, 0.4345], ["N", 0.8333, 0.6667, 0.4345], ["N", 0.8333, 0.1667, 0.4345], ["Ga", 0.0, 0.5, 0.3912], ["Ga", 0.1667, 0.8333, 0.3912], ["Ga", 0.0, 0.0, 0.3912], ["Ga", 0.1667, 0.3333, 0.3912], ["Ga", 0.3333, 0.6667, 0.3912], ["Ga", 0.3333, 0.1667, 0.3912], ["Ga", 0.5, 0.5, 0.3912], ["Ga", 0.6667, 0.8333, 0.3912], ["Ga", 0.5, 0.0, 0.3912], ["Ga", 0.6667, 0.3333, 0.3912], ["Ga", 0.8333, 0.6667, 0.3912], ["Ga", 0.8333, 0.1667, 0.3912], ["N", 0.1667, 0.6667, 0.377], ["N", 0.3333, 1.0, 0.377], ["N", 0.1667, 0.1667, 0.377], ["N", 0.3333, 0.5, 0.377], ["N", 0.5, 0.8333, 0.377], ["N", 0.5, 0.3333, 0.377], ["N", 0.6667, 0.6667, 0.377], ["N", 0.8333, 1.0, 0.377], ["N", 0.6667, 0.1667, 0.377], ["N", 0.8333, 0.5, 0.377], ["N", 0.0, 0.8333, 0.377], ["N", 1.0, 0.3333, 0.377], ["H", 0.3333, 1.0, 0.3544], ["H", 0.1667, 0.1667, 0.3544], ["H", 0.3333, 0.5, 0.3544], ["H", 0.5, 0.8333, 0.3544], ["H", 0.6667, 0.6667, 0.3544], ["H", 0.6667, 0.1667, 0.3544], ["H", 0.8333, 0.5, 0.3544], ["H", 0.0, 0.8333, 0.3544], ["H", 1.0, 0.3333, 0.3544], ["Ga", 0.0081, 0.5047, 0.999], ["Ga", 0.1684, 0.8321, 0.9983], ["Ga", 0.0033, 0.009, 0.9999], ["Ga", 0.1726, 0.3392, 0.0048], ["Ga", 0.3399, 0.6687, 0.9991], ["Ga", 0.335, 0.1694, 0.0018], ["Ga", 0.5074, 0.5037, 0.0025], ["Ga", 0.6724, 0.8436, 0.9991], ["Ga", 0.5111, 0.0148, 0.9954], ["Ga", 0.6703, 0.341, 0.0001], ["Ga", 0.8374, 0.6684, 0.9995], ["Ga", 0.8395, 0.1781, 0.0028], ["N", 0.1745, 0.6703, 0.0137], ["N", 0.3376, 0.0002, 0.0116], ["N", 0.1684, 0.1685, 0.0161], ["N", 0.3418, 0.5061, 0.0157], ["N", 0.5048, 0.8439, 0.0118], ["N", 0.5027, 0.3348, 0.0153], ["N", 0.6749, 0.6775, 0.0138], ["N", 0.837, 0.0074, 0.0147], ["N", 0.6698, 0.1742, 0.0142], ["N", 0.84, 0.5039, 0.0143], ["N", 0.0035, 0.8395, 0.0124], ["N", 0.0055, 0.341, 0.0163], ["Ga", 0.1676, 0.6666, 0.057], ["Ga", 0.3342, 0.999, 0.0563], ["Ga", 0.1664, 0.166, 0.0585], ["Ga", 0.3349, 0.5016, 0.0583], ["Ga", 0.5008, 0.8355, 0.0561], ["Ga", 0.5006, 0.3334, 0.0581], ["Ga", 0.6686, 0.669, 0.0573], ["Ga", 0.8339, 0.0006, 0.0577], ["Ga", 0.666, 0.167, 0.0574], ["Ga", 0.8344, 0.5002, 0.0573], ["Ga", 0.0006, 0.8342, 0.0566], ["Ga", 0.0005, 0.335, 0.0586], ["N", 0.0, 0.5, 0.0717], ["N", 0.1667, 0.8333, 0.0717], ["N", 0.0, 0.0, 0.0717], ["N", 0.1667, 0.3333, 0.0717], ["N", 0.3333, 0.6667, 0.0717], ["N", 0.3333, 0.1667, 0.0717], ["N", 0.5, 0.5, 0.0717], ["N", 0.6667, 0.8333, 0.0717], ["N", 0.5, 0.0, 0.0717], ["N", 0.6667, 0.3333, 0.0717], ["N", 0.8333, 0.6667, 0.0717], ["N", 0.8333, 0.1667, 0.0717], ["Ga", 0.0, 0.5, 0.115], ["Ga", 0.1667, 0.8333, 0.115], ["Ga", 0.0, 0.0, 0.115], ["Ga", 0.1667, 0.3333, 0.115], ["Ga", 0.3333, 0.6667, 0.115], ["Ga", 0.3333, 0.1667, 0.115], ["Ga", 0.5, 0.5, 0.115], ["Ga", 0.6667, 0.8333, 0.115], ["Ga", 0.5, 0.0, 0.115], ["Ga", 0.6667, 0.3333, 0.115], ["Ga", 0.8333, 0.6667, 0.115], ["Ga", 0.8333, 0.1667, 0.115], ["N", 0.1667, 0.6667, 0.1292], ["N", 0.3333, 1.0, 0.1292], ["N", 0.1667, 0.1667, 0.1292], ["N", 0.3333, 0.5, 0.1292], ["N", 0.5, 0.8333, 0.1292], ["N", 0.5, 0.3333, 0.1292], ["N", 0.6667, 0.6667, 0.1292], ["N", 0.8333, 1.0, 0.1292], ["N", 0.6667, 0.1667, 0.1292], ["N", 0.8333, 0.5, 0.1292], ["N", 0.0, 0.8333, 0.1292], ["N", 1.0, 0.3333, 0.1292], ["Ga", 0.1667, 0.6667, 0.1725], ["Ga", 0.3333, 1.0, 0.1725], ["Ga", 0.1667, 0.1667, 0.1725], ["Ga", 0.3333, 0.5, 0.1725], ["Ga", 0.5, 0.8333, 0.1725], ["Ga", 0.5, 0.3333, 0.1725], ["Ga", 0.6667, 0.6667, 0.1725], ["Ga", 0.8333, 1.0, 0.1725], ["Ga", 0.6667, 0.1667, 0.1725], ["Ga", 0.8333, 0.5, 0.1725], ["Ga", 0.0, 0.8333, 0.1725], ["Ga", 1.0, 0.3333, 0.1725], ["N", 0.0, 0.5, 0.1867], ["N", 0.1667, 0.8333, 0.1867], ["N", 0.0, 0.0, 0.1867], ["N", 0.1667, 0.3333, 0.1867], ["N", 0.3333, 0.6667, 0.1867], ["N", 0.3333, 0.1667, 0.1867], ["N", 0.5, 0.5, 0.1867], ["N", 0.6667, 0.8333, 0.1867], ["N", 0.5, 0.0, 0.1867], ["N", 0.6667, 0.3333, 0.1867], ["N", 0.8333, 0.6667, 0.1867], ["N", 0.8333, 0.1667, 0.1867], ["Ga", 0.0, 0.5, 0.23], ["Ga", 0.1667, 0.8333, 0.23], ["Ga", 0.0, 0.0, 0.23], ["Ga", 0.1667, 0.3333, 0.23], ["Ga", 0.3333, 0.6667, 0.23], ["Ga", 0.3333, 0.1667, 0.23], ["Ga", 0.5, 0.5, 0.23], ["Ga", 0.6667, 0.8333, 0.23], ["Ga", 0.5, 0.0, 0.23], ["Ga", 0.6667, 0.3333, 0.23], ["Ga", 0.8333, 0.6667, 0.23], ["Ga", 0.8333, 0.1667, 0.23], ["N", 0.1667, 0.6667, 0.2442], ["N", 0.3333, 1.0, 0.2442], ["N", 0.1667, 0.1667, 0.2442], ["N", 0.3333, 0.5, 0.2442], ["N", 0.5, 0.8333, 0.2442], ["N", 0.5, 0.3333, 0.2442], ["N", 0.6667, 0.6667, 0.2442], ["N", 0.8333, 1.0, 0.2442], ["N", 0.6667, 0.1667, 0.2442], ["N", 0.8333, 0.5, 0.2442], ["N", 0.0, 0.8333, 0.2442], ["N", 1.0, 0.3333, 0.2442], ["H", 0.3333, 1.0, 0.2668], ["H", 0.1667, 0.1667, 0.2668], ["H", 0.3333, 0.5, 0.2668], ["H", 0.5, 0.8333, 0.2668], ["H", 0.6667, 0.6667, 0.2668], ["H", 0.6667, 0.1667, 0.2668], ["H", 0.8333, 0.5, 0.2668], ["H", 0.0, 0.8333, 0.2668], ["H", 1.0, 0.3333, 0.2668], ["Ta", 0.2627, 0.78, 0.8793], ["Be", 0.6654, 0.5077, 0.9469], ["O", 0.4206, 0.3319, 0.7431], ["Be", 0.4789, 0.6894, 0.7307], ["O", 0.5546, 0.1401, 0.8411], ["O", 0.1909, 0.194, 0.7096], ["O", 0.8854, 0.988, 0.9009], ["O", 0.408, 0.8692, 0.8482], ["Ta", 0.0003, 0.2282, 0.8783], ["O", 0.9519, 0.5491, 0.7821], ["Ta", 0.6805, 0.232, 0.9306], ["Be", 0.6632, 0.1266, 0.7777], ["Be", 0.6142, 0.2534, 0.8153], ["O", 0.1942, 0.3516, 0.8731], ["O", 0.3044, 0.9919, 0.783], ["O", 0.3397, 0.3565, 0.9162], ["O", 0.1615, 0.5834, 0.7452], ["O", 0.6595, 0.3571, 0.9589], ["O", 0.7535, 0.7606, 0.8586], ["O", 0.9296, 0.8914, 0.8152], ["Be", 0.9338, 0.484, 0.8823], ["Be", 0.5156, 0.2338, 0.8622], ["Be", 0.8324, 0.5934, 0.783], ["Be", 0.7396, 0.4957, 0.8385], ["O", 0.535, 0.9608, 0.7848], ["O", 0.739, 0.268, 0.7942], ["O", 0.8159, 0.5005, 0.8665], ["O", 0.2654, 0.7413, 0.7886], ["Be", 0.1999, 0.7219, 0.7302], ["Be", 0.1096, 0.1557, 0.7424], ["O", 0.601, 0.2643, 0.8973], ["Ta", 0.8328, 0.509, 0.6822], ["Be", 0.9955, 0.9347, 0.906], ["O", 0.8999, 0.6031, 0.7189], ["Ta", 0.1219, 0.2361, 0.8073], ["O", 0.2039, 0.8331, 0.6608], ["Be", 0.1167, 0.4227, 0.7444], ["Be", 0.3574, 0.4071, 0.7622], ["Be", 0.4665, 0.3482, 0.8137], ["Be", 0.4966, 0.6083, 0.7907], ["O", 0.6643, 0.5336, 0.9107], ["O", 0.8263, 0.6224, 0.9592], ["Ta", 0.6353, 0.9534, 0.686], ["Ta", 0.5938, 0.629, 0.8848], ["O", 0.1422, 0.0753, 0.9059], ["O", 0.682, 0.3417, 0.6602], ["O", 0.8829, 0.7519, 0.7627], ["Be", 0.4466, 0.6316, 0.6717], ["Be", 0.3478, 0.1337, 0.7947], ["Be", 0.6356, 0.9393, 0.7544], ["Be", 0.836, 0.7512, 0.8314], ["Ta", 0.3631, 0.9961, 0.6877], ["Be", 0.3679, 0.9008, 0.7884], ["O", 0.1238, 0.7767, 0.959], ["O", 0.4668, 0.5996, 0.705], ["O", 0.0258, 0.4939, 0.9584], ["O", 0.4763, 0.7135, 0.8109], ["Be", 0.9755, 0.7603, 0.7333], ["O", 0.6983, 0.4857, 0.7622], ["O", 0.5882, 0.3693, 0.8367], ["Be", 0.9584, 0.842, 0.6765], ["Be", 0.1513, 0.3031, 0.6937], ["O", 0.7288, 0.0976, 0.751], ["O", 0.5639, 0.8549, 0.7247], ["O", 0.6593, 0.5044, 0.7021], ["O", 0.3637, 0.211, 0.8712], ["O", 0.4606, 0.4837, 0.8646], ["O", 0.3793, 0.6511, 0.9602], ["O", 0.2237, 0.9235, 0.8771], ["O", 0.8653, 0.6912, 0.6612], ["O", 0.8151, 0.341, 0.703], ["Be", 0.2568, 0.7326, 0.6732], ["O", 0.5898, 0.7955, 0.6607], ["Be", 0.0257, 0.3515, 0.9511], ["O", 0.076, 0.6293, 0.8953], ["O", 0.9457, 0.1295, 0.7883], ["O", 0.4727, 0.9473, 0.6578], ["O", 0.5429, 0.7616, 0.8686], ["O", 0.1873, 0.3195, 0.7626], ["Be", 0.1095, 0.6489, 0.7719], ["O", 0.365, 0.8088, 0.9129], ["O", 0.9482, 0.3321, 0.7545], ["O", 0.5603, 0.0966, 0.6992], ["Be", 0.2057, 0.9569, 0.7556], ["O", 0.7078, 0.8718, 0.7766], ["O", 0.9653, 0.7879, 0.9132], ["O", 0.806, 0.9693, 0.6906], ["O", 0.2806, 0.212, 0.8117], ["O", 0.9617, 0.8631, 0.7101], ["O", 0.5072, 0.6603, 0.9185], ["Ta", 0.9083, 0.9243, 0.7769], ["O", 0.3106, 0.0536, 0.7232], ["Be", 0.3591, 0.6816, 0.7852], ["O", 0.9624, 0.3641, 0.8686], ["O", 0.5587, 0.0801, 0.9554], ["Be", 0.4182, 0.7277, 0.9298], ["Be", 0.6821, 0.8571, 0.8533], ["Be", 0.741, 0.5383, 0.7315], ["Be", 0.4233, 0.7317, 0.8446], ["Be", 0.3266, 0.2046, 0.7245], ["O", 0.3127, 0.6418, 0.6602], ["O", 0.1121, 0.0341, 0.7632], ["O", 0.1612, 0.3409, 0.9643], ["O", 0.5009, 0.2508, 0.7906], ["O", 0.1263, 0.7938, 0.7462], ["O", 0.7501, 0.1347, 0.6627], ["O", 0.041, 0.9881, 0.6607], ["O", 0.301, 0.1694, 0.9623], ["Be", 0.3451, 0.3411, 0.8803], ["Be", 0.2048, 0.4697, 0.851], ["O", 0.0807, 0.3665, 0.7102], ["O", 0.9439, 0.074, 0.7376], ["O", 0.997, 0.0492, 0.9589], ["Ta", 0.9861, 0.6528, 0.9334], ["O", 0.3026, 0.8057, 0.7048], ["Be", 0.9121, 0.9711, 0.7117], ["Be", 0.2508, 0.0716, 0.8827], ["Ta", 0.2005, 0.2193, 0.9377], ["O", 0.9878, 0.5287, 0.6606], ["O", 0.8602, 0.2153, 0.9615], ["O", 0.7923, 0.6147, 0.8159], ["O", 0.538, 0.5155, 0.9625], ["O", 0.4207, 0.6179, 0.7615], ["Be", 0.9355, 0.3415, 0.7193], ["Be", 0.7246, 0.4423, 0.895], ["Be", 0.1728, 0.1325, 0.6733], ["O", 0.7628, 0.1332, 0.9097], ["O", 0.7034, 0.9003, 0.9585], ["Be", 0.8871, 0.1631, 0.7569], ["O", 0.845, 0.4389, 0.9164], ["Be", 0.5441, 0.3732, 0.7667], ["O", 0.1674, 0.2711, 0.6613], ["Be", 0.4584, 0.575, 0.9475], ["Be", 0.6981, 0.2274, 0.6814], ["Be", 0.6093, 0.8847, 0.8031], ["O", 0.6719, 0.9636, 0.8333], ["Be", 0.8752, 0.3874, 0.7781], ["O", 0.1713, 0.4137, 0.8185], ["Be", 0.5529, 0.003, 0.8423], ["Ta", 0.8404, 0.0481, 0.9369], ["O", 0.0166, 0.1432, 0.8434], ["O", 0.4651, 0.4589, 0.7916], ["Be", 0.5406, 0.5244, 0.6914], ["O", 0.4859, 0.5163, 0.6594], ["O", 0.2685, 0.6231, 0.8574], ["O", 0.0298, 0.2489, 0.9213], ["O", 0.3196, 0.1227, 0.664]]}, "structure_after_r2scan": {"lattice_angstrom": [[9.567, 5.524, 0.0], [-9.567, 5.524, 0.0], [0.0, 0.0, 45.166]], "sites_fractional": [["Ga", 0.9977, 0.4999, 0.6211], ["Ga", 0.1666, 0.8312, 0.6207], ["Ga", 0.0008, 0.9968, 0.6213], ["Ga", 0.1641, 0.3247, 0.6229], ["Ga", 0.3272, 0.6597, 0.6196], ["Ga", 0.3304, 0.1589, 0.6216], ["Ga", 0.4954, 0.4953, 0.6207], ["Ga", 0.6556, 0.8233, 0.6213], ["Ga", 0.4945, 0.9902, 0.6182], ["Ga", 0.6636, 0.3297, 0.6197], ["Ga", 0.8351, 0.6682, 0.6203], ["Ga", 0.8215, 0.1604, 0.6239], ["N", 0.1629, 0.6633, 0.6061], ["N", 0.3312, 0.9971, 0.6059], ["N", 0.1662, 0.1617, 0.6065], ["N", 0.3262, 0.4919, 0.6066], ["N", 0.4948, 0.8246, 0.6048], ["N", 0.4949, 0.3279, 0.6077], ["N", 0.6655, 0.6635, 0.6072], ["N", 0.8282, 0.9951, 0.6098], ["N", 0.6609, 0.1619, 0.6061], ["N", 0.8299, 0.4984, 0.6064], ["N", 0.0009, 0.8316, 0.6062], ["N", 0.9942, 0.327, 0.6099], ["Ga", 0.1663, 0.6665, 0.5635], ["Ga", 0.3328, 1.0, 0.5633], ["Ga", 0.1671, 0.1664, 0.5639], ["Ga", 0.3319, 0.4986, 0.5638], ["Ga", 0.4994, 0.832, 0.5627], ["Ga", 0.4989, 0.3323, 0.564], ["Ga", 0.6667, 0.6666, 0.5639], ["Ga", 0.8326, 0.9996, 0.5649], ["Ga", 0.6665, 0.1663, 0.5634], ["Ga", 0.8333, 0.5003, 0.5636], ["Ga", 0.0006, 0.8334, 0.5635], ["Ga", 0.9994, 0.3323, 0.5651], ["N", 0.0, 0.5, 0.5495], ["N", 0.1667, 0.8333, 0.5495], ["N", 0.0, 0.0, 0.5495], ["N", 0.1667, 0.3333, 0.5495], ["N", 0.3333, 0.6667, 0.5495], ["N", 0.3333, 0.1667, 0.5495], ["N", 0.5, 0.5, 0.5495], ["N", 0.6667, 0.8333, 0.5495], ["N", 0.5, 0.0, 0.5495], ["N", 0.6667, 0.3333, 0.5495], ["N", 0.8333, 0.6667, 0.5495], ["N", 0.8333, 0.1667, 0.5495], ["Ga", 0.0, 0.5, 0.5062], ["Ga", 0.1667, 0.8333, 0.5062], ["Ga", 0.0, 0.0, 0.5062], ["Ga", 0.1667, 0.3333, 0.5062], ["Ga", 0.3333, 0.6667, 0.5062], ["Ga", 0.3333, 0.1667, 0.5062], ["Ga", 0.5, 0.5, 0.5062], ["Ga", 0.6667, 0.8333, 0.5062], ["Ga", 0.5, 0.0, 0.5062], ["Ga", 0.6667, 0.3333, 0.5062], ["Ga", 0.8333, 0.6667, 0.5062], ["Ga", 0.8333, 0.1667, 0.5062], ["N", 0.1667, 0.6667, 0.492], ["N", 0.3333, 1.0, 0.492], ["N", 0.1667, 0.1667, 0.492], ["N", 0.3333, 0.5, 0.492], ["N", 0.5, 0.8333, 0.492], ["N", 0.5, 0.3333, 0.492], ["N", 0.6667, 0.6667, 0.492], ["N", 0.8333, 1.0, 0.492], ["N", 0.6667, 0.1667, 0.492], ["N", 0.8333, 0.5, 0.492], ["N", 0.0, 0.8333, 0.492], ["N", 1.0, 0.3333, 0.492], ["Ga", 0.1667, 0.6667, 0.4487], ["Ga", 0.3333, 1.0, 0.4487], ["Ga", 0.1667, 0.1667, 0.4487], ["Ga", 0.3333, 0.5, 0.4487], ["Ga", 0.5, 0.8333, 0.4487], ["Ga", 0.5, 0.3333, 0.4487], ["Ga", 0.6667, 0.6667, 0.4487], ["Ga", 0.8333, 1.0, 0.4487], ["Ga", 0.6667, 0.1667, 0.4487], ["Ga", 0.8333, 0.5, 0.4487], ["Ga", 0.0, 0.8333, 0.4487], ["Ga", 1.0, 0.3333, 0.4487], ["N", 0.0, 0.5, 0.4345], ["N", 0.1667, 0.8333, 0.4345], ["N", 0.0, 0.0, 0.4345], ["N", 0.1667, 0.3333, 0.4345], ["N", 0.3333, 0.6667, 0.4345], ["N", 0.3333, 0.1667, 0.4345], ["N", 0.5, 0.5, 0.4345], ["N", 0.6667, 0.8333, 0.4345], ["N", 0.5, 0.0, 0.4345], ["N", 0.6667, 0.3333, 0.4345], ["N", 0.8333, 0.6667, 0.4345], ["N", 0.8333, 0.1667, 0.4345], ["Ga", 0.0, 0.5, 0.3912], ["Ga", 0.1667, 0.8333, 0.3912], ["Ga", 0.0, 0.0, 0.3912], ["Ga", 0.1667, 0.3333, 0.3912], ["Ga", 0.3333, 0.6667, 0.3912], ["Ga", 0.3333, 0.1667, 0.3912], ["Ga", 0.5, 0.5, 0.3912], ["Ga", 0.6667, 0.8333, 0.3912], ["Ga", 0.5, 0.0, 0.3912], ["Ga", 0.6667, 0.3333, 0.3912], ["Ga", 0.8333, 0.6667, 0.3912], ["Ga", 0.8333, 0.1667, 0.3912], ["N", 0.1667, 0.6667, 0.377], ["N", 0.3333, 1.0, 0.377], ["N", 0.1667, 0.1667, 0.377], ["N", 0.3333, 0.5, 0.377], ["N", 0.5, 0.8333, 0.377], ["N", 0.5, 0.3333, 0.377], ["N", 0.6667, 0.6667, 0.377], ["N", 0.8333, 1.0, 0.377], ["N", 0.6667, 0.1667, 0.377], ["N", 0.8333, 0.5, 0.377], ["N", 0.0, 0.8333, 0.377], ["N", 1.0, 0.3333, 0.377], ["H", 0.3333, 1.0, 0.3544], ["H", 0.1667, 0.1667, 0.3544], ["H", 0.3333, 0.5, 0.3544], ["H", 0.5, 0.8333, 0.3544], ["H", 0.6667, 0.6667, 0.3544], ["H", 0.6667, 0.1667, 0.3544], ["H", 0.8333, 0.5, 0.3544], ["H", 0.0, 0.8333, 0.3544], ["H", 1.0, 0.3333, 0.3544], ["Ga", 0.0073, 0.5036, 0.9989], ["Ga", 0.1665, 0.8308, 0.9982], ["Ga", 0.0023, 0.0084, 0.9997], ["Ga", 0.1718, 0.3386, 0.0047], ["Ga", 0.3393, 0.6687, 0.9994], ["Ga", 0.3338, 0.1685, 0.0017], ["Ga", 0.5061, 0.5028, 0.0027], ["Ga", 0.6715, 0.8424, 0.9993], ["Ga", 0.5088, 0.0138, 0.9961], ["Ga", 0.6695, 0.3401, 0.0005], ["Ga", 0.8362, 0.6675, 0.9995], ["Ga", 0.8386, 0.1769, 0.0031], ["N", 0.1735, 0.6698, 0.0138], ["N", 0.3354, 0.9991, 0.0119], ["N", 0.1675, 0.168, 0.016], ["N", 0.3409, 0.5056, 0.0158], ["N", 0.5044, 0.8434, 0.0122], ["N", 0.5015, 0.3338, 0.0154], ["N", 0.6741, 0.6764, 0.014], ["N", 0.8366, 0.0068, 0.0148], ["N", 0.6693, 0.1736, 0.0145], ["N", 0.8396, 0.5036, 0.0144], ["N", 0.0024, 0.8387, 0.0124], ["N", 0.005, 0.3403, 0.0163], ["Ga", 0.1675, 0.6667, 0.0569], ["Ga", 0.3339, 0.9988, 0.0563], ["Ga", 0.1662, 0.1661, 0.0584], ["Ga", 0.3347, 0.5015, 0.0583], ["Ga", 0.5006, 0.8354, 0.0563], ["Ga", 0.5003, 0.3332, 0.0581], ["Ga", 0.6686, 0.669, 0.0573], ["Ga", 0.8338, 0.0005, 0.0577], ["Ga", 0.666, 0.1671, 0.0575], ["Ga", 0.8346, 0.5002, 0.0573], ["Ga", 0.0004, 0.8341, 0.0566], ["Ga", 0.0002, 0.3349, 0.0586], ["N", 0.0, 0.5, 0.0717], ["N", 0.1667, 0.8333, 0.0717], ["N", 0.0, 0.0, 0.0717], ["N", 0.1667, 0.3333, 0.0717], ["N", 0.3333, 0.6667, 0.0717], ["N", 0.3333, 0.1667, 0.0717], ["N", 0.5, 0.5, 0.0717], ["N", 0.6667, 0.8333, 0.0717], ["N", 0.5, 0.0, 0.0717], ["N", 0.6667, 0.3333, 0.0717], ["N", 0.8333, 0.6667, 0.0717], ["N", 0.8333, 0.1667, 0.0717], ["Ga", 0.0, 0.5, 0.115], ["Ga", 0.1667, 0.8333, 0.115], ["Ga", 0.0, 0.0, 0.115], ["Ga", 0.1667, 0.3333, 0.115], ["Ga", 0.3333, 0.6667, 0.115], ["Ga", 0.3333, 0.1667, 0.115], ["Ga", 0.5, 0.5, 0.115], ["Ga", 0.6667, 0.8333, 0.115], ["Ga", 0.5, 0.0, 0.115], ["Ga", 0.6667, 0.3333, 0.115], ["Ga", 0.8333, 0.6667, 0.115], ["Ga", 0.8333, 0.1667, 0.115], ["N", 0.1667, 0.6667, 0.1292], ["N", 0.3333, 1.0, 0.1292], ["N", 0.1667, 0.1667, 0.1292], ["N", 0.3333, 0.5, 0.1292], ["N", 0.5, 0.8333, 0.1292], ["N", 0.5, 0.3333, 0.1292], ["N", 0.6667, 0.6667, 0.1292], ["N", 0.8333, 1.0, 0.1292], ["N", 0.6667, 0.1667, 0.1292], ["N", 0.8333, 0.5, 0.1292], ["N", 0.0, 0.8333, 0.1292], ["N", 1.0, 0.3333, 0.1292], ["Ga", 0.1667, 0.6667, 0.1725], ["Ga", 0.3333, 1.0, 0.1725], ["Ga", 0.1667, 0.1667, 0.1725], ["Ga", 0.3333, 0.5, 0.1725], ["Ga", 0.5, 0.8333, 0.1725], ["Ga", 0.5, 0.3333, 0.1725], ["Ga", 0.6667, 0.6667, 0.1725], ["Ga", 0.8333, 1.0, 0.1725], ["Ga", 0.6667, 0.1667, 0.1725], ["Ga", 0.8333, 0.5, 0.1725], ["Ga", 0.0, 0.8333, 0.1725], ["Ga", 1.0, 0.3333, 0.1725], ["N", 0.0, 0.5, 0.1867], ["N", 0.1667, 0.8333, 0.1867], ["N", 0.0, 0.0, 0.1867], ["N", 0.1667, 0.3333, 0.1867], ["N", 0.3333, 0.6667, 0.1867], ["N", 0.3333, 0.1667, 0.1867], ["N", 0.5, 0.5, 0.1867], ["N", 0.6667, 0.8333, 0.1867], ["N", 0.5, 0.0, 0.1867], ["N", 0.6667, 0.3333, 0.1867], ["N", 0.8333, 0.6667, 0.1867], ["N", 0.8333, 0.1667, 0.1867], ["Ga", 0.0, 0.5, 0.23], ["Ga", 0.1667, 0.8333, 0.23], ["Ga", 0.0, 0.0, 0.23], ["Ga", 0.1667, 0.3333, 0.23], ["Ga", 0.3333, 0.6667, 0.23], ["Ga", 0.3333, 0.1667, 0.23], ["Ga", 0.5, 0.5, 0.23], ["Ga", 0.6667, 0.8333, 0.23], ["Ga", 0.5, 0.0, 0.23], ["Ga", 0.6667, 0.3333, 0.23], ["Ga", 0.8333, 0.6667, 0.23], ["Ga", 0.8333, 0.1667, 0.23], ["N", 0.1667, 0.6667, 0.2442], ["N", 0.3333, 1.0, 0.2442], ["N", 0.1667, 0.1667, 0.2442], ["N", 0.3333, 0.5, 0.2442], ["N", 0.5, 0.8333, 0.2442], ["N", 0.5, 0.3333, 0.2442], ["N", 0.6667, 0.6667, 0.2442], ["N", 0.8333, 1.0, 0.2442], ["N", 0.6667, 0.1667, 0.2442], ["N", 0.8333, 0.5, 0.2442], ["N", 0.0, 0.8333, 0.2442], ["N", 1.0, 0.3333, 0.2442], ["H", 0.3333, 1.0, 0.2668], ["H", 0.1667, 0.1667, 0.2668], ["H", 0.3333, 0.5, 0.2668], ["H", 0.5, 0.8333, 0.2668], ["H", 0.6667, 0.6667, 0.2668], ["H", 0.6667, 0.1667, 0.2668], ["H", 0.8333, 0.5, 0.2668], ["H", 0.0, 0.8333, 0.2668], ["H", 1.0, 0.3333, 0.2668], ["Ta", 0.256, 0.7757, 0.8794], ["Be", 0.661, 0.5052, 0.9473], ["O", 0.4168, 0.325, 0.7429], ["Be", 0.4759, 0.6926, 0.731], ["O", 0.5489, 0.1367, 0.8416], ["O", 0.1848, 0.191, 0.7098], ["O", 0.8817, 0.9899, 0.9003], ["O", 0.4029, 0.8662, 0.8489], ["Ta", 0.0006, 0.221, 0.8786], ["O", 0.9481, 0.5467, 0.7833], ["Ta", 0.6716, 0.2284, 0.9311], ["Be", 0.6586, 0.124, 0.7791], ["Be", 0.6097, 0.2506, 0.8158], ["O", 0.1935, 0.3503, 0.8737], ["O", 0.298, 0.9888, 0.7839], ["O", 0.3372, 0.352, 0.9168], ["O", 0.1553, 0.582, 0.7454], ["O", 0.6546, 0.3548, 0.9597], ["O", 0.7494, 0.758, 0.8591], ["O", 0.9232, 0.888, 0.8155], ["Be", 0.9263, 0.4745, 0.8831], ["Be", 0.5097, 0.2308, 0.8621], ["Be", 0.8281, 0.5901, 0.7835], ["Be", 0.7357, 0.4917, 0.8388], ["O", 0.5292, 0.9583, 0.7859], ["O", 0.7356, 0.266, 0.7954], ["O", 0.8102, 0.4934, 0.867], ["O", 0.2585, 0.7383, 0.7897], ["Be", 0.1938, 0.7212, 0.7307], ["Be", 0.1036, 0.1538, 0.7429], ["O", 0.5942, 0.2622, 0.8978], ["Ta", 0.8301, 0.5083, 0.6827], ["Be", 0.9907, 0.9341, 0.9055], ["O", 0.8963, 0.6029, 0.7193], ["Ta", 0.1188, 0.2326, 0.8075], ["O", 0.1999, 0.8325, 0.661], ["Be", 0.1123, 0.4221, 0.7448], ["Be", 0.3508, 0.3924, 0.7631], ["Be", 0.4647, 0.3491, 0.8132], ["Be", 0.489, 0.6069, 0.7906], ["O", 0.6607, 0.5306, 0.9112], ["O", 0.8213, 0.6199, 0.9593], ["Ta", 0.6329, 0.9542, 0.6862], ["Ta", 0.5907, 0.6266, 0.8852], ["O", 0.1362, 0.0755, 0.9049], ["O", 0.6793, 0.3422, 0.6604], ["O", 0.8754, 0.7479, 0.763], ["Be", 0.443, 0.6316, 0.6722], ["Be", 0.3447, 0.131, 0.7955], ["Be", 0.631, 0.9381, 0.755], ["Be", 0.8298, 0.748, 0.8316], ["Ta", 0.359, 0.9948, 0.6879], ["Be", 0.3615, 0.8977, 0.7894], ["O", 0.1176, 0.7723, 0.9591], ["O", 0.4644, 0.6013, 0.7056], ["O", 0.0222, 0.4897, 0.9584], ["O", 0.4718, 0.7111, 0.8122], ["Be", 0.9706, 0.7599, 0.7338], ["O", 0.6945, 0.4806, 0.7622], ["O", 0.5835, 0.3671, 0.8367], ["Be", 0.9547, 0.8411, 0.6768], ["Be", 0.1456, 0.3008, 0.694], ["O", 0.7239, 0.0966, 0.7523], ["O", 0.5616, 0.8574, 0.7249], ["O", 0.6558, 0.5047, 0.7025], ["O", 0.3592, 0.2073, 0.8714], ["O", 0.458, 0.4808, 0.8652], ["O", 0.3759, 0.6501, 0.9604], ["O", 0.2159, 0.9188, 0.8775], ["O", 0.8623, 0.6904, 0.6615], ["O", 0.8115, 0.3397, 0.7034], ["Be", 0.251, 0.7308, 0.6737], ["O", 0.5889, 0.7963, 0.6611], ["Be", 0.0231, 0.348, 0.9512], ["O", 0.0678, 0.6235, 0.8955], ["O", 0.9407, 0.1269, 0.7892], ["O", 0.4693, 0.9477, 0.658], ["O", 0.5393, 0.7602, 0.8697], ["O", 0.183, 0.3158, 0.7626], ["Be", 0.1047, 0.6442, 0.7729], ["O", 0.357, 0.8041, 0.9132], ["O", 0.9439, 0.3303, 0.7553], ["O", 0.5571, 0.0963, 0.6994], ["Be", 0.1985, 0.954, 0.7568], ["O", 0.7022, 0.87, 0.7772], ["O", 0.9616, 0.7883, 0.9135], ["O", 0.8051, 0.9754, 0.6909], ["O", 0.2776, 0.2095, 0.812], ["O", 0.9546, 0.8616, 0.7104], ["O", 0.5019, 0.6567, 0.9188], ["Ta", 0.9015, 0.9207, 0.7773], ["O", 0.3051, 0.0508, 0.7231], ["Be", 0.3571, 0.6846, 0.7862], ["O", 0.9509, 0.3498, 0.8704], ["O", 0.5507, 0.0773, 0.9564], ["Be", 0.4137, 0.7251, 0.9298], ["Be", 0.6782, 0.8557, 0.8543], ["Be", 0.7376, 0.5384, 0.7318], ["Be", 0.4198, 0.7293, 0.8456], ["Be", 0.3203, 0.2002, 0.7241], ["O", 0.3106, 0.6432, 0.6605], ["O", 0.1066, 0.0326, 0.7636], ["O", 0.1588, 0.3378, 0.9643], ["O", 0.4973, 0.2481, 0.7905], ["O", 0.1209, 0.7938, 0.7466], ["O", 0.7455, 0.1348, 0.6624], ["O", 0.037, 0.9866, 0.6609], ["O", 0.2959, 0.1637, 0.9624], ["Be", 0.3422, 0.3378, 0.8808], ["Be", 0.2072, 0.4671, 0.8511], ["O", 0.0758, 0.3642, 0.7108], ["O", 0.9383, 0.0728, 0.7382], ["O", 0.9935, 0.0457, 0.9587], ["Ta", 0.9804, 0.6506, 0.9333], ["O", 0.2969, 0.8043, 0.7051], ["Be", 0.908, 0.9719, 0.7121], ["Be", 0.2451, 0.0679, 0.8825], ["Ta", 0.1965, 0.2152, 0.9378], ["O", 0.9852, 0.5297, 0.6608], ["O", 0.8568, 0.2109, 0.962], ["O", 0.7883, 0.6115, 0.8165], ["O", 0.5337, 0.5131, 0.9627], ["O", 0.4213, 0.6299, 0.762], ["Be", 0.931, 0.3396, 0.7201], ["Be", 0.7192, 0.438, 0.8956], ["Be", 0.1679, 0.1312, 0.6734], ["O", 0.7455, 0.1211, 0.9114], ["O", 0.7004, 0.8946, 0.9588], ["Be", 0.8824, 0.1612, 0.758], ["O", 0.8377, 0.4327, 0.9171], ["Be", 0.5433, 0.3618, 0.7651], ["O", 0.1626, 0.2698, 0.6615], ["Be", 0.4548, 0.574, 0.9479], ["Be", 0.6949, 0.2276, 0.6815], ["Be", 0.6041, 0.8814, 0.8039], ["O", 0.6673, 0.9608, 0.8341], ["Be", 0.8716, 0.3851, 0.7792], ["O", 0.1681, 0.41, 0.8189], ["Be", 0.5481, 1.0, 0.8429], ["Ta", 0.8342, 0.0449, 0.9371], ["O", 0.0164, 0.1382, 0.8434], ["O", 0.4556, 0.4569, 0.7918], ["Be", 0.5374, 0.5255, 0.6918], ["O", 0.4823, 0.5167, 0.6598], ["O", 0.265, 0.619, 0.8582], ["O", 0.0239, 0.2437, 0.9219], ["O", 0.3157, 0.122, 0.6641]]}, "definitions": "The barrier for holes is the channel's valence edge less the insulator's, and that for electrons is the insulator's conduction edge less the channel's. By our own rule, the glass's valence edge passes over one filled level for every 20 anions, which in oxides usually puts it 0.2 to 0.7 eV under the highest, and with nitrogen can put it further. Its conduction edge passes over up to as many empty levels that are spread over fewer than ten atoms.", "run_times": ["r²SCAN and HSE06 on the channel's crystal (4 atoms): 11 s on 16 vCPUs (Intel Xeon).", "melt, quench and vibrations of the glass with PET-MAD, 6 runs (138 atoms): 2,430 to 3,084 s each on 4 vCPUs (AMD EPYC).", "r²SCAN relaxation of the glass in the DFT code, 6 runs (138 atoms): 204 to 614 s each on 16 vCPUs (Intel Xeon).", "levels of the glass in the DFT code, once with HSE06 and twice with dielectric-dependent PBE0, 6 runs (138 atoms): 223 to 727 s each on 16 vCPUs (AMD EPYC, Intel Xeon).", "melt and quench of the insulator on the channel with PET-MAD, 10 runs (315 atoms): 1,153 to 2,003 s each on 16 vCPUs (AMD EPYC, Intel Xeon).", "r²SCAN relaxation of the stack in the DFT code, 10 runs (405 atoms): 455 to 844 s each on 16 vCPUs (Intel Xeon)."]}